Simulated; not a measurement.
{"material": "amorphous Y₂O₃", "defect": "As in place of Y", "method": "These results are calculated by density functional theory, in the hybrid HSE06 unless a key names another functional. The film is modelled by 6 periodic cells, with no surface, which were chosen from 12 for a low energy and a wide gap. First the learned potential PET-MAD-S 1.6 quenched them from the melt at about 600 K/ps, with springs to keep hot anions from pairing. r²SCAN then aged each by keeping whichever of over 100 local disturbances lowered it, and r²SCAN+rVV10 relaxed it to zero stress. Plain r²SCAN then relaxed its atoms once more. Each site is a random Y atom of a cell. The film only relaxes about the defect, and isn't melted or annealed with it, so an impurity that was there during growth may be bonded otherwise. Our plane-wave PAW DFT code relaxed each charge at fixed volume and spin, first in r²SCAN (500 eV) from distorted starts and from the neighbouring charges' structures, and then in HSE06 (450 eV) from the best of those, at the k-point (¼, ¼, ¼), with Γ too for the band edges. Spin–orbit coupling and zero-point motion are left out. Charged cells have Kumagai and Oba's correction, and vertical levels that of Gake et al., both in our own code, with the film's dielectric constants from perturbation theory in r²SCAN, at Γ in one to three of its cells.", "known_error": "In our tests, mostly on vacancies, H and main-group guests in oxides and nitrides, a site's thermodynamic level in HSE06 moved by 0.05 eV in VASP at the same structures (root mean square), by 0.2 in a cell four times as large, and by 0.2 with 60% more starts, which moved a mean of six sites by 0.1. Most hardly moved, and a few by 1 eV or more. Those starts moved HSE06's vertical levels by 0.4 eV, and formation energies in both HSE06 and r²SCAN by 0.2, apart from two sites in Si₃N₄. Where we compared them, HSE06's gaps of such cells lay from about 1.5 eV under measured ones (SiO₂ and AlN) to about 1 over (Nb₂O₅), so whether a level near an edge is in a real film's gap isn't settled.", "check_against_measurements": "In HSE06, eleven vertical levels in amorphous oxides were 0.9 eV from measured absorption, photoemission and detrapping energies (root mean square), which misses our bar of 0.6, though an absorption also has the attraction that these leave out. The error in a change was 1.2 eV, against 2.1 for predicting none. HSE06's thermodynamic levels in two silicate glasses failed against redox potentials in melts: under 80% of pairs were in order, and changes were worse than predicting none. A melt compensates each charge and these cells don't, and the errors follow the defect's charge, by about 1 eV for each unit.", "definitions": "A level is the Fermi level at which two relaxed charges are equal in energy, whatever barrier lies between them. A vertical level keeps the atoms of its first charge, and has no attraction between electron and hole. Each method's edges are its own highest filled and lowest empty levels of the same cell with nothing added. They can be tail states, and they and the film's own traps can lie on the miscoordinated atoms that a fast quench leaves. U is the level at which a charge gains an electron less that at which it loses one. It is given only at sites where every carrier is on or beside the defect, and the spin on the As changes in both steps with no bond between anions made or broken, so its mean needn't be the difference of the mean levels. A carrier counts as spread if under about half of it lies in a sphere of 15 atoms' volume. So small a cell can't hold a shallow, hydrogen-like state. A state with no unpaired electron is spin-restricted. Each method has its own state of each charge, which is the lowest that it found, except that one with a spread carrier has to be 0.7 eV lower to count, and one with a carrier trapped elsewhere 0.5 eV. Charges that weren't tried can be lower, as the film itself can trap further carriers. A bond is any contact within 0.45 Å of the covalent radii's sum that no third atom bridges at over 80°. Formation energies have the Fermi level at the method's own valence edge, and exchange atoms with black As and hcp Y. They leave out what the glass itself gained, where undoing the defect shows a gain. If the As held all the change, its formal valence would be the charge plus 3. An atom's spin or share is that in its Voronoi cell.", "charges_tried": ["+2", "+1", "0", "−1"], "site": "5 of 6", "place_angstrom": [11.31, 3.44, 1.38], "bonds_of_the_Y_that_was_there_in_r2scan": "O at 2.21, O at 2.25, O at 2.26, O at 2.30, O at 2.33, O at 2.38 Å", "the_host_cells_atoms_by_number_of_bonds_in_r2scan": {"O": {"3": 5, "4": 52, "5": 5, "6": 1}, "Y": {"5": 7, "6": 26, "7": 9}}, "structure_before_relaxing_made_from_the_r2scan_host": {"lattice_angstrom": [[11.606, -0.071, -0.115], [-0.07, 11.748, 0.019], [-0.113, 0.019, 11.492]], "positions_angstrom": {"O1": [10.02, 11.46, 0.29], "O2": [5.83, 6.68, 4.53], "O3": [5.12, 6.99, 0.14], "O4": [5.86, 2.16, 5.34], "O5": [7.75, 8.79, 0.05], "O6": [5.95, 8.96, 6.65], "O7": [10.16, 11.5, 8.87], "O8": [7.33, 9.49, 8.81], "O9": [3.07, 3.75, 8.38], "O10": [5.1, 6.6, 9.06], "O11": [9.35, 2.87, 2.49], "O12": [8.07, 8.99, 4.51], "O13": [7.64, 5.45, 11.16], "O14": [9.3, 3.18, 8.11], "O15": [1.24, 4.76, 2.59], "O16": [7.51, 0.63, 9.1], "O17": [7.93, 6.79, 2.24], "O18": [1.16, 11.25, 11.47], "O19": [6.03, 9.17, 2.44], "O20": [0.23, 3.73, 6.17], "O21": [3.71, 4.1, 11.32], "O22": [0.75, 6.33, 7.71], "O23": [4.55, 1.02, 8.85], "O24": [3.56, 6.6, 2.32], "O25": [1.36, 7.39, 4.32], "O26": [1.28, 2.33, 0.4], "O27": [5.48, 4.69, 6.63], "O28": [10.47, 6.17, 4.54], "O29": [8.05, 6.95, 6.63], "O30": [3.5, 7.1, 6.79], "O31": [1.9, 6.81, 10.3], "O32": [2.93, 2.12, 5.91], "O33": [4.46, 9.83, 8.83], "O34": [0.55, 2.98, 9.22], "O35": [1.55, 0.53, 8.9], "O36": [5.76, 4.65, 2.21], "O37": [11.71, 2.28, 3.41], "O38": [7.71, 11.38, 6.36], "O39": [3.32, 11.13, 2.91], "O40": [9.93, 2.49, 11.21], "O41": [8.01, 4.54, 4.17], "O42": [1.34, 8.44, 1.75], "O43": [7.36, 2.76, 0.34], "O44": [10.38, 8.77, 10.64], "O45": [3.64, 4.59, 4.29], "O46": [10.52, 8.72, 7.36], "O47": [6.99, 11.58, 0.38], "O48": [9.33, 1.84, 5.33], "O49": [1.23, 9.65, 5.9], "O50": [4.47, 11.13, 6.07], "O51": [4.02, 9.57, 11.51], "O52": [10.23, 5.37, 1.35], "O53": [5.89, 11.7, 3.49], "O54": [3.1, 2.28, 2.96], "O55": [11.45, 0.51, 6.31], "O56": [3.75, 8.88, 4.64], "O57": [10.14, 8.36, 1.98], "O58": [1.7, 9.36, 8.74], "O59": [6.21, 3.4, 9.33], "O60": [-1.37, 5.92, 9.82], "O61": [0.49, 11.15, 2.89], "O62": [3.98, 0.79, 0.1], "O63": [8.89, 11.62, 3.09], "Y64": [11.05, 4.48, 8.16], "Y65": [1.29, 2.04, 7.31], "Y66": [5.9, 6.76, 6.98], "Y67": [10.87, 0.44, 4.15], "Y68": [3.0, 7.7, 0.5], "Y69": [3.5, 4.34, 1.99], "Y70": [5.75, 9.66, 4.62], "Y71": [9.14, 1.1, 7.5], "Y72": [5.92, 11.11, 7.82], "Y73": [2.93, 10.94, 10.0], "Y74": [8.73, 1.19, 1.16], "Y75": [2.66, 2.59, 10.25], "Y76": [5.09, 10.95, 1.5], "Y77": [8.31, 9.07, 6.86], "Y78": [1.81, 3.44, 4.46], "Y79": [5.71, 8.55, 10.22], "Y80": [5.97, 1.46, 10.52], "Y81": [1.9, 9.57, 3.72], "Y82": [8.55, 10.51, 10.28], "Y83": [10.03, 3.69, 4.56], "Y84": [9.22, 7.06, 0.11], "Y85": [4.16, 0.9, 4.5], "Y86": [3.44, 6.72, 4.57], "Y87": [11.41, 0.99, 10.36], "Y88": [11.44, 9.84, 0.88], "Y89": [5.53, 5.09, 10.64], "Y90": [0.03, 6.72, 2.7], "Y91": [8.31, 6.74, 4.47], "Y92": [8.25, 9.46, 2.32], "Y93": [2.88, 5.96, 8.52], "Y94": [5.84, 4.29, 4.56], "Y95": [0.21, 10.6, 7.73], "Y96": [4.86, 2.85, 7.46], "Y97": [8.44, 3.7, 10.05], "Y98": [0.1, 7.53, 6.05], "Y99": [5.78, 7.0, 2.2], "Y100": [7.98, 4.49, 1.81], "Y101": [2.11, 0.73, 1.7], "Y102": [7.55, 0.89, 4.58], "Y103": [3.33, 9.3, 6.91], "Y104": [0.04, 7.68, 9.42], "As105": [11.31, 3.44, 1.38]}}, "gap_in_hse06_ev": 5.01, "gap_in_r2scan_ev": 3.98, "levels": [{"charges": "+2/+1", "above_valence_edge_in_hse06_ev": 2.76, "below_conduction_edge_in_hse06_ev": 2.25, "above_valence_edge_in_r2scan_ev": 1.74}, {"charges": "+1/0", "above_valence_edge_in_hse06_ev": 1.54, "below_conduction_edge_in_hse06_ev": 3.47, "above_valence_edge_in_r2scan_ev": 0.66}, {"charges": "0/−1", "above_valence_edge_in_hse06_ev": 3.98, "below_conduction_edge_in_hse06_ev": 1.03, "above_valence_edge_in_r2scan_ev": 3.28}, {"charges": "+2/0", "above_valence_edge_in_hse06_ev": 2.15, "below_conduction_edge_in_hse06_ev": 2.86, "above_valence_edge_in_r2scan_ev": 1.2}], "vertical_levels": [{"from_charge": "+1", "to_charge": "+2", "above_valence_edge_in_hse06_ev": 0.38, "below_conduction_edge_in_hse06_ev": 4.63}, {"from_charge": "+1", "to_charge": "0", "above_valence_edge_in_hse06_ev": 3.57, "below_conduction_edge_in_hse06_ev": 1.44}, {"from_charge": "0", "to_charge": "+1", "above_valence_edge_in_hse06_ev": -0.12, "below_conduction_edge_in_hse06_ev": 5.14, "notes_on_hse06": ["Here it lies within the valence band."]}, {"from_charge": "−1", "to_charge": "0", "above_valence_edge_in_hse06_ev": 1.37, "below_conduction_edge_in_hse06_ev": 3.64}], "u_by_charge_in_hse06_ev": {"+1": -1.22, "0": 2.44}, "states_in_hse06": [{"charge": "+2", "unpaired_electrons": 0, "lowest_of_the_charges_tried_at_fermi_levels": "below 2.15 eV", "formation_energy_in_r2scan_ev": 3.79, "correction_included_in_hse06_ev": 0.37, "bonds_of_the_added_As": "O at 1.69, O at 1.70, O at 1.70, O at 1.70 Å", "other_minima": [{"uncorrected_energy_over_this_in_hse06_ev": 0.37, "unpaired_electrons": 0}], "unpaired_electrons_tried_in_either_method": [0], "starts": {"HSE06": 2, "r²SCAN": 19}, "largest_force_ev_per_angstrom": 0.053, "relaxed_positions_of_atoms_that_moved_over_0.15_angstrom": {"O5": [7.63, 8.9, 0.1], "O7": [10.11, 11.2, 8.99], "O9": [3.64, 4.3, 8.96], "O10": [5.06, 6.87, 8.96], "O11": [8.9, 2.59, 2.99], "O14": [9.93, 2.42, 9.01], "O15": [0.27, 3.66, 3.09], "O16": [7.32, 0.55, 9.16], "O17": [8.06, 6.65, 2.19], "O18": [1.15, 11.54, 11.24], "O20": [0.22, 3.32, 6.12], "O21": [4.57, 3.56, 11.5], "O22": [0.76, 5.83, 7.63], "O23": [4.32, 1.37, 9.17], "O24": [3.58, 6.47, 2.21], "O26": [1.72, 3.76, 0.73], "O30": [3.53, 7.15, 6.61], "O32": [3.22, 2.37, 6.25], "O34": [1.11, 2.32, 9.09], "O35": [1.98, -0.56, 8.08], "O36": [5.89, 4.61, 2.35], "O37": [13.1, 0.9, 4.63], "O40": [10.9, 2.36, 12.12], "O43": [8.01, 2.76, 0.23], "O44": [10.44, 8.43, 10.64], "O46": [10.35, 8.32, 7.36], "O47": [7.07, 11.77, 0.57], "O48": [9.0, 2.26, 5.87], "O49": [0.45, 9.74, 5.36], "O52": [10.88, 5.15, 1.12], "O55": [11.06, 0.23, 6.55], "O56": [3.62, 8.97, 4.67], "O58": [1.42, 8.43, 7.88], "O59": [6.55, 3.46, 9.25], "O60": [-1.36, 5.34, 9.47], "O61": [0.52, 11.07, 2.59], "O62": [3.98, 0.75, 0.28], "O63": [9.1, 11.55, 3.26], "Y64": [11.44, 3.87, 8.08], "Y65": [1.5, 1.27, 7.01], "Y66": [5.79, 6.85, 6.89], "Y67": [11.22, -0.23, 4.39], "Y69": [3.79, 4.19, 1.96], "Y71": [9.14, 0.93, 7.57], "Y73": [3.1, 11.2, 10.06], "Y74": [8.98, 1.15, 1.4], "Y75": [2.97, 2.78, 10.28], "Y78": [1.93, 3.2, 4.64], "Y80": [6.1, 1.72, 10.7], "Y82": [8.31, 10.66, 10.34], "Y84": [8.96, 7.27, 0.19], "Y87": [11.21, 0.97, 10.21], "Y88": [11.47, 9.82, 0.65], "Y89": [5.49, 5.16, 10.3], "Y90": [-0.17, 6.95, 2.73], "Y92": [8.26, 9.63, 2.48], "Y93": [2.8, 6.3, 8.43], "Y95": [-0.02, 10.19, 7.73], "Y96": [4.95, 2.96, 7.52], "Y97": [8.58, 3.93, 9.93], "Y98": [0.23, 7.4, 6.1], "Y102": [7.68, 1.05, 4.59], "Y104": [-0.2, 7.2, 9.3], "As105": [11.76, 3.71, 1.29]}}, {"charge": "+1", "unpaired_electrons": 1, "carriers": "on or beside the defect", "formation_energy_in_r2scan_ev": 5.54, "correction_included_in_hse06_ev": 0.05, "bonds_of_the_added_As": "O at 1.76, O at 1.77, O at 1.78, O at 2.10 Å", "atoms_with_most_spin": [{"atom": "O52", "spin": 0.33, "from_the_added_atom_angstrom": 2.1, "bonds": "As at 2.10, Y at 2.33, Y at 2.42, Y at 2.52 Å"}, {"atom": "As105", "spin": 0.32}, {"atom": "O26", "spin": 0.16, "from_the_added_atom_angstrom": 1.8, "bonds": "As at 1.78, Y at 2.36, Y at 2.39 Å"}, {"atom": "O40", "spin": 0.11, "from_the_added_atom_angstrom": 1.8, "bonds": "As at 1.77, Y at 2.46, Y at 2.54, Y at 2.65 Å"}], "unpaired_electrons_tried_in_either_method": [1], "starts": {"HSE06": 1, "r²SCAN": 29}, "largest_force_ev_per_angstrom": 0.047, "relaxed_positions_of_atoms_that_moved_over_0.15_angstrom": {"O5": [7.62, 8.9, 0.16], "O7": [9.96, 11.22, 9.01], "O9": [3.62, 4.28, 8.93], "O10": [5.07, 6.83, 8.95], "O11": [8.91, 2.54, 3.02], "O14": [9.99, 2.39, 9.1], "O15": [0.41, 4.13, 2.94], "O16": [7.32, 0.56, 9.12], "O18": [0.74, 10.56, 10.26], "O20": [0.22, 3.34, 6.08], "O21": [4.61, 3.38, 11.51], "O22": [0.77, 5.82, 7.6], "O23": [4.32, 1.24, 9.45], "O24": [3.58, 6.49, 2.18], "O25": [1.39, 7.26, 4.2], "O26": [1.84, 3.83, 0.67], "O30": [3.55, 7.18, 6.58], "O32": [3.18, 2.3, 6.14], "O34": [1.11, 2.26, 8.9], "O35": [2.08, -0.53, 7.8], "O36": [5.91, 4.62, 2.31], "O37": [12.75, 1.08, 4.33], "O39": [3.29, 11.27, 2.71], "O40": [11.17, 2.13, 12.46], "O42": [1.28, 8.31, 1.62], "O43": [8.15, 2.75, 0.22], "O44": [10.33, 8.27, 10.6], "O46": [10.4, 8.39, 7.38], "O47": [6.98, 11.82, 0.55], "O48": [9.04, 2.27, 5.89], "O49": [0.63, 9.69, 5.25], "O55": [11.04, 0.08, 6.56], "O56": [3.69, 9.01, 4.56], "O58": [1.46, 8.42, 7.88], "O59": [6.56, 3.47, 9.2], "O60": [-1.35, 5.32, 9.43], "O61": [0.44, 10.92, 2.52], "O62": [2.1, 0.92, -0.13], "O63": [9.07, 11.48, 3.24], "Y64": [11.44, 3.84, 8.05], "Y65": [1.36, 1.27, 6.84], "Y66": [5.81, 6.84, 6.9], "Y67": [11.14, -0.42, 4.38], "Y69": [3.8, 4.21, 1.94], "Y71": [9.13, 0.92, 7.62], "Y73": [2.87, 11.1, 9.92], "Y74": [9.07, 1.12, 1.42], "Y75": [2.83, 2.74, 10.35], "Y76": [5.18, 10.86, 1.61], "Y78": [1.92, 3.33, 4.59], "Y80": [6.21, 1.77, 10.62], "Y81": [1.9, 9.49, 3.44], "Y82": [8.28, 10.67, 10.38], "Y84": [8.95, 7.15, 0.24], "Y86": [3.49, 6.77, 4.44], "Y87": [11.39, 0.84, 10.28], "Y88": [11.44, 9.61, 0.52], "Y89": [5.46, 5.12, 10.31], "Y90": [-0.17, 6.76, 2.77], "Y92": [8.31, 9.5, 2.47], "Y93": [2.8, 6.32, 8.4], "Y95": [0.04, 10.21, 8.09], "Y96": [4.85, 2.99, 7.53], "Y97": [8.62, 3.95, 9.93], "Y98": [0.28, 7.49, 6.09], "Y101": [1.78, 0.92, 2.08], "Y102": [7.72, 1.06, 4.6], "Y103": [3.21, 9.46, 6.84], "Y104": [-0.2, 7.16, 9.27], "As105": [11.75, 3.82, 1.09]}}, {"charge": "0", "unpaired_electrons": 0, "carriers": "on or beside the defect", "lowest_of_the_charges_tried_at_fermi_levels": "above 2.15 eV and below 3.98 eV", "formation_energy_in_r2scan_ev": 6.19, "bonds_of_the_added_As": "O at 1.78, O at 1.79, O at 1.83 Å", "unpaired_electrons_tried_in_either_method": [0, 2], "starts": {"HSE06": 1, "r²SCAN": 38}, "largest_force_ev_per_angstrom": 0.025, "relaxed_positions_of_atoms_that_moved_over_0.15_angstrom": {"O2": [5.69, 6.7, 4.48], "O3": [5.06, 6.85, 0.07], "O4": [5.71, 2.15, 5.39], "O5": [7.69, 8.92, 0.13], "O7": [10.22, 11.37, 9.01], "O8": [7.31, 9.62, 8.89], "O9": [4.28, 4.16, 8.79], "O10": [5.35, 6.83, 8.99], "O11": [8.34, 2.51, 3.19], "O12": [7.94, 9.09, 4.55], "O14": [10.38, 2.62, 8.89], "O15": [1.17, 4.37, 2.09], "O20": [0.11, 3.67, 5.97], "O21": [4.57, 3.47, 11.41], "O22": [0.7, 6.42, 7.54], "O23": [4.83, 1.34, 8.89], "O24": [3.5, 6.42, 2.24], "O26": [1.74, 2.57, 0.12], "O27": [5.93, 4.72, 6.56], "O28": [10.4, 6.32, 4.46], "O31": [1.92, 6.84, 10.13], "O32": [2.09, 1.49, 5.32], "O34": [1.63, 3.77, 8.5], "O35": [1.63, 0.85, 8.94], "O37": [11.13, 2.08, 3.44], "O38": [7.75, 11.43, 6.5], "O40": [10.74, 2.74, 11.83], "O41": [7.98, 4.77, 4.18], "O43": [8.12, 2.71, 0.44], "O44": [10.43, 8.58, 10.73], "O45": [3.47, 4.43, 4.27], "O48": [8.65, 2.42, 6.07], "O49": [0.53, 9.9, 5.42], "O54": [3.11, 2.22, 2.81], "O55": [11.08, 0.57, 6.45], "O56": [3.61, 8.86, 4.73], "O58": [1.78, 9.55, 8.43], "O59": [7.07, 3.49, 9.38], "O60": [-1.32, 5.73, 9.58], "O61": [0.63, 11.16, 2.68], "O62": [4.01, 0.58, 0.04], "O63": [9.15, 11.53, 3.32], "Y64": [11.28, 4.47, 7.92], "Y65": [1.12, 1.99, 7.12], "Y67": [11.2, 0.01, 4.28], "Y69": [3.74, 4.14, 1.86], "Y71": [9.16, 1.1, 7.71], "Y74": [9.5, 1.44, 1.71], "Y75": [3.2, 2.57, 9.89], "Y78": [1.53, 3.21, 4.09], "Y80": [6.33, 1.69, 10.81], "Y82": [8.41, 10.7, 10.44], "Y83": [9.73, 3.53, 4.66], "Y84": [9.06, 7.2, 0.3], "Y89": [5.7, 5.12, 10.35], "Y90": [-0.14, 6.74, 2.63], "Y92": [8.2, 9.61, 2.44], "Y93": [2.81, 5.8, 8.41], "Y95": [0.06, 10.56, 7.66], "Y96": [5.83, 2.99, 7.67], "Y97": [9.02, 3.95, 10.36], "Y98": [-0.03, 7.65, 5.9], "Y101": [2.28, 0.67, 1.51], "Y103": [3.53, 9.24, 7.0], "Y104": [-0.09, 7.55, 9.35], "As105": [12.2, 3.89, 0.33]}}, {"charge": "−1", "unpaired_electrons": 1, "carriers": "on or beside the defect", "lowest_of_the_charges_tried_at_fermi_levels": "above 3.98 eV", "formation_energy_in_r2scan_ev": 9.47, "correction_included_in_hse06_ev": 0.06, "bonds_of_the_added_As": "O at 1.82, O at 1.82 Å", "atoms_with_most_spin": [{"atom": "As105", "spin": 0.61}, {"atom": "O15", "spin": 0.1, "from_the_added_atom_angstrom": 1.8, "bonds": "As at 1.82, Y at 2.31, Y at 2.71, Y at 2.82 Å"}], "other_minima": [{"uncorrected_energy_over_this_in_hse06_ev": 0.42, "unpaired_electrons": 1, "carriers": "some trapped elsewhere in the film"}], "unpaired_electrons_tried_in_either_method": [1], "starts": {"HSE06": 2, "r²SCAN": 28}, "largest_force_ev_per_angstrom": 0.012, "relaxed_positions_of_atoms_that_moved_over_0.15_angstrom": {"O1": [9.46, 10.86, 0.72], "O3": [5.02, 6.83, 0.05], "O5": [7.54, 8.74, 0.08], "O7": [9.92, 11.25, 9.2], "O9": [3.68, 4.25, 8.98], "O10": [5.11, 6.82, 8.95], "O11": [9.03, 2.58, 3.06], "O14": [10.06, 2.41, 9.01], "O15": [0.52, 4.13, 2.95], "O16": [7.35, 0.59, 9.04], "O18": [0.77, 10.78, 10.43], "O20": [0.26, 3.34, 6.15], "O21": [4.79, 3.36, 11.5], "O22": [0.82, 5.84, 7.61], "O23": [4.45, 1.29, 9.19], "O24": [3.56, 6.41, 2.22], "O25": [1.39, 7.26, 4.25], "O26": [2.07, 3.52, 0.72], "O30": [3.52, 7.2, 6.61], "O31": [1.78, 6.69, 10.29], "O32": [3.2, 2.3, 6.18], "O34": [1.21, 2.23, 9.02], "O35": [2.07, -0.55, 7.87], "O36": [5.96, 4.6, 2.37], "O37": [12.75, 1.08, 4.44], "O40": [11.42, 1.36, 12.21], "O41": [8.08, 4.68, 4.24], "O42": [1.25, 8.33, 1.65], "O43": [8.32, 2.53, 0.23], "O44": [10.43, 8.22, 10.68], "O46": [10.39, 8.44, 7.41], "O47": [6.5, 11.56, 0.17], "O48": [9.05, 2.27, 5.9], "O49": [0.74, 9.7, 5.37], "O51": [3.83, 9.51, 11.49], "O52": [10.04, 5.41, 1.48], "O55": [11.05, 0.05, 6.7], "O58": [1.44, 8.43, 8.02], "O59": [6.68, 3.48, 9.19], "O60": [-1.3, 5.28, 9.45], "O61": [0.44, 10.92, 2.62], "O62": [3.14, 0.71, 0.17], "O63": [9.16, 11.56, 3.39], "Y64": [11.55, 3.85, 8.1], "Y65": [1.43, 1.24, 6.88], "Y66": [5.82, 6.9, 6.88], "Y67": [11.19, -0.43, 4.48], "Y68": [2.89, 7.54, 0.46], "Y69": [3.89, 4.14, 1.98], "Y71": [9.11, 0.91, 7.62], "Y74": [9.55, 1.15, 1.54], "Y75": [3.03, 2.65, 10.4], "Y76": [4.93, 10.91, 1.52], "Y78": [1.93, 3.32, 4.6], "Y80": [6.24, 1.72, 10.59], "Y81": [1.9, 9.48, 3.49], "Y82": [8.12, 10.64, 10.42], "Y84": [8.99, 7.1, 0.33], "Y87": [11.38, 0.95, 10.13], "Y88": [11.36, 9.67, 0.64], "Y89": [5.54, 5.09, 10.29], "Y90": [-0.17, 6.74, 2.77], "Y92": [8.29, 9.63, 2.34], "Y93": [2.86, 6.28, 8.43], "Y95": [0.03, 10.21, 8.23], "Y97": [8.69, 3.88, 9.99], "Y98": [0.29, 7.51, 6.13], "Y100": [8.11, 4.37, 1.88], "Y101": [1.86, 0.92, 2.0], "Y102": [7.76, 1.08, 4.58], "Y103": [3.17, 9.46, 6.84], "Y104": [-0.17, 7.13, 9.32], "As105": [12.08, 4.21, 1.03]}}]}